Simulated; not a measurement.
{"formula": "CaHfIrO6", "space_group": "P-31c", "property": "band gap and magnetic moments under pressure", "method": {"name": "r²SCAN, from cells of slightly less and more volume with the shape and atoms relaxed, at 0 K", "program": "dft", "known_error": "In our tests of r²SCAN on nine mostly stiff crystals without moments, the gap's dE/d ln V was on average 1.0 eV from the measured one and its dE/dP 7 meV per GPa, though a soft crystal's error per GPa can be many times that, and those tests say nothing of a magnet's slopes."}, "notes": ["The slopes leave out spin–orbit coupling, which can change them.", "The remaining notes are on the crystal's structure and ground state.", "With spin–orbit coupling a gap in r²SCAN is usually too narrow, so it needn't be nearer the real one than the gap without.", "The magnetic orders were compared without spin–orbit coupling, which is strong on Ir, and can change which is lowest.", "r²SCAN can choose the wrong magnetic order, or give one to a crystal that really has none."], "caution": "Some of these results are doubtful; see the notes after them.", "structure": {"cell": {"a": 5.295, "c": 9.89}, "sites": [["Ca", "2b", 0, 0, 0], ["Hf", "2c", "1/3", "2/3", 0.25], ["Ir", "2d", "2/3", "1/3", 0.25], ["O", "12i", 0.0209, 0.3739, 0.6412]], "relaxed_in": "r²SCAN", "starting_structure": "a calculated one from the Alexandria database"}, "values": {"gap_slope_with_pressure_meV_per_GPa": -10.4, "gap_slope_with_log_volume_eV": 0.99, "least_direct_gap_slope_with_log_volume_eV": 0.92, "log_moment_slope_with_log_volume": 0.12, "hydrostatic_bulk_modulus_GPa": 94.6}, "ground_state": {"method": "r²SCAN", "program": "dft", "energy_above_hull_meV_per_atom": 69, "band_gap_eV": 0.82, "band_gap_with_spin_orbit_eV": 0.71, "magnetic_order": "antiferromagnetic", "kind_of_order_is_decided_in_this_method": false}, "notes_on_the_results": {"notes": ["With 2% less and more volume (steps of 0.02 in ln V), and the shape and atoms relaxed, in the same magnetic order, the pressure changes by +1.98 and −1.80 GPa, which is a bulk modulus of 94.6 GPa. Each 1% of volume changes a by 0.12% and c by 0.76%.", "The r²SCAN gap changes by −20 meV when squeezed and by +20 meV when stretched, so dE/d ln V is 0.99 eV and dE/dP is −10.4 meV per GPa.", "The least direct gap changes by −19 meV when squeezed and by +18 meV when stretched, so its dE/d ln V is 0.92 eV and its dE/dP is −9.7 meV per GPa.", "The integral of the spin density's size, which is 0.33 μB per atom, changes by −0.25% when squeezed and by +0.22% when stretched, so d ln m/d ln V is 0.12.", "A slope of under 1 eV in the volume is within the method's error, so even its sign is unsure.", "The remaining notes are on the crystal's structure and ground state.", "The magnetic order is undecided, since the states that were compared may fill their orbitals differently.", "The ground state's band edges weren't searched for again with spin–orbit coupling, so its gap with that may be too wide.", "Without a U, the gap in r²SCAN of a compound with moments on an open d shell can be several times too narrow."]}, "run_times": {"this_property": ["r²SCAN relaxation in a fixed cell, 7 runs (36 atoms, 90 k-points, spin-polarised): from 42 s (2 steps) to 1.7 min (5 steps) on 16 vCPUs (AMD EPYC), summing to 7.1 min.", "r²SCAN single point with band energies, 3 runs (36 atoms, 90 k-points, bands at 63 k-points, spin-polarised): 63 to 71 s each on 16 vCPUs (AMD EPYC), summing to 3.4 min.", "Together these used 2.8 vCPU-hours."]}}